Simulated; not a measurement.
{"formula": "CoS2", "space_group": "Pa-3", "property": "relaxed structure and ground state", "method": {"name": "revPBE+D3", "program": "dft", "in_general": "The crystal is relaxed with density functional theory in a plane-wave PAW code, using revPBE+D3, with spin. That is revPBE, a GGA functional, with the D3(BJ) correction for dispersion forces. DFT starts from a learned potential's guess (PET-MAD or PET-OMat) where that lies near the starting structure, and from the starting structure too where the guess goes far. A few collinear magnetic orders are tried wherever a moment survives, and the relaxation keeps the starting symmetry unless such an order lowers it. All this is at 0 K, for perfectly ordered crystals, without zero-point energy, spin–orbit coupling or a Hubbard U.", "caveats": ["The ground state's runs didn't search the filling of the open d or f shell, so a state of lower energy, perhaps with a gap, may have been missed."]}, "values": {"volume_Å3_per_atom": 13.15, "density_g_per_cm3": 5.18, "formation_energy_eV_per_atom": -0.561, "band_gap_eV": 0.0, "magnetic_order": "ferromagnetic", "net_spin_moment_μB_per_formula_unit": 0.97, "largest_atomic_spin_moment_μB": 0.84}, "structure": {"cell": {"a": 5.404}, "sites": [["Co", "4a", 0, 0, 0], ["S", "8c", 0.385, 0.385, 0.385]], "relaxed_in": "revPBE+D3", "starting_structure": "a measured one from the Crystallography Open Database", "before_relaxation": {"space_group": "Pa-3", "cell": {"a": 5.538}, "sites": [["Co", "4a", 0, 0, 0], ["S", "8c", 0.3899, 0.3899, 0.3899]]}}, "measured": ["Measured at an unlisted temperature: a = 5.538 Å (Nowack et al., Acta Crystallographica B, 1991; COD 9007682). The relaxed volume is 7.1% smaller. In the measured cell, the relaxed fractional coordinates put every atom within 0.05 Å of its measured place."], "notes_on_the_results": {"notes": ["Relaxed CoS₂: space group Pa-3, 12 atoms in the primitive cell, 13.15 Å³ per atom, 5.18 g/cm³", "Neighbours: Co has 6 S at 2.26 Å [CoS₆ octahedron, angles 86 to 94°]. S has 1 S at 2.15 Å and 3 Co at 2.26 Å. The shortest Co–Co distance is 3.82 Å.", "Formation energy: −0.561 eV per atom, from ferromagnetic hcp Co (space group P6_3/mmc) and orthorhombic S₈ (space group Fddd).", "Magnetism: ferromagnetic, with a net moment of 0.97 μB per formula unit (μ₀M = 0.286 T). The moments within atomic spheres, whose radii are about 0.4 of each atom's shortest bond and so grow with it, are Co 0.84, S 0.04 μB.", "This is the lowest state found from 13 collinear starts. On the structure relaxed from parallel spins, rougher runs with fewer k-points give the states these energies in meV per Co, by the share of Co–Co pairs that are opposed: parallel, 0; 1/3 at 3.82 Å and 1/3 at 5.40 Å (0.6 μB on Co), +27; 1/4 at 3.82 Å and half at 5.40 Å (0.7 μB on Co), +29; half at 3.82 Å and 2/3 at 5.40 Å (0.5 μB on Co), +41. With each relaxed and with the full k-points, the best other state, which has no moments, lies 40 meV per Co higher. An order that turns over less often, as with two layers up and two down, or unevenly, as with one spin in four, lies closer to parallel spins, at +27 meV per Co with the full k-points, but isn't counted as the best other state. At least one more order whose period is longer than the shortest in its direction lies closer too, and isn't counted either. The list leaves out further states, from +46 up.", "Band gap (revPBE+D3): none, so it is a metal. The density of states at the Fermi level, averaged over about 0.1 eV, is 0.36 per eV per atom. Its spin polarisation is 71%, in favour of the majority spin."]}, "run_times": {"this_calculation": ["revPBE+D3 single point, 10 runs (12 atoms): from 4 s (250 k-points, light settings) to 3.8 min (250 k-points, spin-polarised, light settings) on 4 vCPUs (Intel Xeon), summing to 5.9 min.", "revPBE+D3 single point, 11 runs (spin-polarised): from 5 s (24 atoms, 5×5×5 k-mesh, light settings) to 59 s (24 atoms, 432 k-points) on 16 vCPUs, summing to 4.5 min.", "revPBE+D3 relaxation, 5 runs: from 10 s (24 atoms, 5×5×5 k-mesh, 3 steps) to 4.3 min (24 atoms, 144 k-points, spin-polarised, 9 steps) on 16 vCPUs, summing to 7.3 min.", "revPBE+D3 relaxation (12 atoms, 250 k-points, 6 steps): 22 s on 4 vCPUs (Intel Xeon).", "revPBE+D3 single point with band energies (12 atoms, 864 k-points, bands at 98 k-points, spin-polarised): 12 s on 16 vCPUs (AMD EPYC).", "s-dftd3, D3 dispersion energies at several volumes (12 atoms): 1 s on 4 vCPUs (AMD EPYC).", "Together these used 3.6 vCPU-hours."]}}